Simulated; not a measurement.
{"formula": "CaAl4S7", "space_group": "Pmn2_1", "property": "relaxed structure and formation energy", "method": {"name": "r²SCAN", "program": "dft", "known_error": "On compounds other than oxides and halides in our tests, it missed measured formation enthalpies by 0.06 eV per atom and volumes by 1.6% on average. Its competing phases and elements may have used any of our builds. Put on one zero, their energies agreed within 0.13 meV per atom in nine of ten, but about one magnetic run in fifty ended in another state."}, "notes": ["A learned potential took the relaxation's first steps, and DFT finished it. No distortion of lower symmetry was looked for, except any that an order of spins or orbitals brings, so the crystal may be unstable against one.", "The hull is built from a list of measured and predicted phases of these elements, in the same method. Most of those were relaxed by a learned potential and then loosely by DFT, which in a few left the potential's cell as it was.", "A label such as Al1 counts that element's sites, in the structure's order.", "The formation energy is relative to fcc Ca, fcc Al and orthorhombic S₈.", "The gap in r²SCAN is typically 20 to 30% too narrow, by our tests."], "structure": {"cell": {"a": 15.14, "b": 6.279, "c": 5.874}, "sites": [["Ca", "2a", 0, 0.0213, 0], ["Al", "4b", 0.1206, 0.659, 0.4579], ["Al", "4b", 0.2449, 0.179, 0.4716], ["S", "2a", 0, 0.8483, 0.5537], ["S", "4b", 0.1178, 0.3222, 0.5707], ["S", "4b", 0.1234, 0.6956, 0.0761], ["S", "4b", 0.2466, 0.8288, 0.5811]], "relaxed_in": "r²SCAN", "before_relaxation": {"source": "a calculated one from the Alexandria database", "space_group": "Pmn2_1", "cell": {"a": 15.277, "b": 6.343, "c": 5.883}, "sites": [["Ca", "2a", 0, 0.0042, 0], ["Al", "4b", 0.1209, 0.6584, 0.4461], ["Al", "4b", 0.2439, 0.1788, 0.46], ["S", "2a", 0, 0.8493, 0.5376], ["S", "4b", 0.117, 0.3223, 0.5564], ["S", "4b", 0.1251, 0.692, 0.0621], ["S", "4b", 0.2464, 0.8295, 0.5675]]}}, "values": {"formation_energy_eV_per_atom": -1.407, "energy_above_hull_meV_per_atom": 67, "cohesive_energy_eV_per_atom": 4.5, "band_gap_eV": 3.85, "gap_is_direct": false, "least_direct_gap_eV": 4.0, "density_g_per_cm3": 2.21, "volume_Å3_per_atom": 23.27, "magnetic_order": "none", "dimensions_of_bonding": 3, "is_polar": true, "nearest_neighbours_Å": {"Al–S": 2.2, "Ca–S": 2.81}, "neighbours": {"Ca": "6 S (3 at 2.81 to 2.84 and 3 at 3.43 to 3.62 Å) [2 more S at 3.98 Å]", "Al1 and Al2": "4 S at 2.20 to 2.30 Å [AlS₄ tetrahedron, angles 102 to 124°]", "S1": "2 Al at 2.25 Å (108° apart) and 2 Ca at 2.84 and 3.43 Å", "S2": "2 Al at 2.20 and 2.22 Å (107° apart) and 1 Ca at 3.62 Å", "S3": "2 Al at 2.23 and 2.25 Å (109° apart) and 1 Ca at 2.81 Å", "S4": "3 Al (1 at 2.29 and 2 at 2.30 Å)"}, "shortest_distances_of_other_pairs_Å": {"Al–Al": 3.55, "Ca–Al": 3.97}, "lowest_mixture_of_other_formulas": [{"formula": "CaAl2S4", "space_group": "Fddd", "share_of_atoms": 0.583, "formation_energy_eV_per_atom": -1.638, "structure_is_from": "the Materials Project"}, {"formula": "Al2S3", "space_group": "I4_1/amd", "share_of_atoms": 0.417, "formation_energy_eV_per_atom": -1.244, "structure_is_from": "the Materials Project"}], "energy_above_that_mixture_meV_per_atom": 67}, "notes_on_the_results": {"notes": ["Through its 6 S, Ca shares edges with 2 Al, and corners with 2 Ca (Ca–S–Ca 139°) and 8 Al. Through its 4 S, Al1 shares an edge with 1 Ca, and corners with 2 Ca and 5 Al (Al–S–Al 107 to 111°). Through its 4 S, Al2 shares corners with 2 Ca and 6 Al (Al–S–Al 107 to 111°).", "Another structure of this formula, one built by analogy with a form of BaAl₄S₇, in space group Pmn2_1 too but with its atoms arranged differently, lies 15 meV per atom below the crystal. That structure has a formation energy of −1.421 eV per atom and 23.9 Å³ per atom, and is listed with 24 atoms in its primitive cell. On its own mesh of k-points, that structure's gap is 3.9 eV in r²SCAN.", "No moments survive from a start with parallel spins.", "The band gap is indirect, from a point near k = (0, 0, 0.4) to Γ. The least direct gap lies at Γ. Here k is in the reciprocal axes of the conventional cell."]}, "run_times": {"relaxation_and_ground_state": ["The learned potential PET-MAD, first guess at the structure, which DFT may not use (24 atoms): 12 s on 4 vCPUs (Intel Xeon).", "r²SCAN single point (24 atoms, 18 k-points, spin-polarised): 29 s on 4 vCPUs (Intel Xeon).", "r²SCAN single point (24 atoms, 80 k-points): 17 s on 16 vCPUs (Intel Xeon).", "r²SCAN relaxation (24 atoms, 18 k-points, 5 steps): 8 s on 16 vCPUs (AMD EPYC).", "r²SCAN single point with band energies, 3 runs (24 atoms, 18 k-points): from 18 s (bands at 22 k-points) to 40 s (bands at 48 k-points) on 16 vCPUs (Intel Xeon), summing to 87 s.", "Together these used 33 vCPU-minutes."]}}